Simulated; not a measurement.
{"formula": "SrRu2O6", "space_group": "P-31m", "property": "orbital make-up of the electronic states", "method": {"name": "r²SCAN, with Löwdin's projections of the states", "program": "our DFT code", "known_error": "In our tests on 61 crystals, our DFT code and VASP agreed within 0.05 eV on a centre and 1 point on a share nine times in ten, but another choice of orbitals often changes a share by 10 to 60% of itself, and typically moves a centre by 0.1 eV, or by 0.3 for an early metal's d and 0.7 for a metal's p."}, "notes": ["Our DFT code projects the states on free atoms' orbitals, made orthogonal by Löwdin's method, and our own script averages over energy, so counts and shares are approximate.", "A shell's centre is the mean energy of the middle 80% of its filled states, over all its element's atoms, and its marks are the means around their 10% and 90% points. Its count includes its share of the bonds, so a formally empty shell has one too.", "What a shell has below the lowest energy that is counted, as in the 2s bands of N, O and F, is left out, so its count can be short.", "Energies are from the valence-band top, and states are counted down to −12 eV. A shell may have gaps between its marks, so its centre is a mean and needn't be a level. Weight in a distant band can pull a mark far out, and the centre too.", "The shares of the highest filled and the lowest empty state are means over any states that are degenerate with them. Those within 0.3 eV can differ, since a flatter band nearby can outweigh that state.", "The rest of the states lies in shells that aren't named, such as most elements' outer s, or in no orbital, as between the atoms. Most metals' empty p shells aren't projected on, so their neighbours' counts and shares take in part of that weight.", "The empty d shell of Sr is projected on for the shares, and not for the counts.", "The d shell of Sr is wide enough to take in part of the neighbours' states, so its weight in the filled states can be too high.", "The remaining notes are on the crystal's structure and ground state.", "r²SCAN can choose the wrong magnetic order, or give one to a crystal that really has none."], "caution": "The crystal's structure or ground state is in some doubt; see the notes after the results.", "values": {"filled_shells": {"Ru 4d": {"electrons_per_atom": 5.6, "centre_eV": -4.25, "lower_mark_eV": -6.6, "upper_mark_eV": -0.5}, "O 2p": {"electrons_per_atom": 4.9, "centre_eV": -3.43, "lower_mark_eV": -6.2, "upper_mark_eV": -1.2}}, "shares_within_0.3_eV_of_the_valence_band_top_percent": {"O 2p": 56, "Ru 4d": 41, "Sr 4d": 1, "the rest": 2}, "shares_within_0.3_eV_of_the_conduction_band_bottom_percent": {"Ru 4d": 64, "O 2p": 31, "Sr 4d": 2, "the rest": 3}, "shares_of_the_highest_filled_state_percent": {"O 2p": 60, "Ru 4d": 37, "Sr 4d": 1, "the rest": 2}, "shares_of_the_lowest_empty_state_percent": {"Ru 4d": 67, "O 2p": 23, "Sr 4d": 6, "the rest": 4}}, "structure": {"cell": {"a": 5.216, "c": 5.254}, "sites": [["Sr", "1a", 0, 0, 0], ["Ru", "2d", "1/3", "2/3", 0.5], ["O", "6k", 0.379, 0, 0.2998]], "relaxed_in": "r²SCAN", "starting_structure": "a calculated one from the Materials Project"}, "ground_state": {"method": "r²SCAN", "program": "our DFT code", "energy_above_hull_meV_per_atom": 0, "magnetic_order": "antiferromagnetic"}, "notes_on_the_results": {"notes": ["The remaining notes are on the crystal's structure and ground state.", "Without a U, the gap in r²SCAN of a compound with moments on an open d shell can be several times too narrow.", "The ground state leaves out spin–orbit coupling, which is strong on Ru, and can change or remove the moments, and with them the order and any gap."]}, "run_times": {"this_property": ["Our DFT code, r²SCAN single point with density of states, 2 runs (18 atoms, 108 k-points, 864-point k-mesh for the density of states, spin-polarised): 12 to 30 s each on 16 vCPUs.", "Of these, the runs added for the analysis of the shells used 3.2 vCPU-minutes.", "Of these, the runs added for the analysis of the band edges used 8.0 vCPU-minutes."]}}